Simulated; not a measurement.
{"formula": "PdSn3", "space_group": "Cmce", "property": "surface energy and work function", "of": {"face": "(1 0 0)", "termination": "2 Sn, with Pd at 1.44 Å beneath it as cut"}, "method": {"name": "r²SCAN on a slab", "program": "dft", "known_error": "In our r²SCAN tests, work functions were 0.2 eV too low on average and up to 0.7 (37 faces of 16 crystals), and five elements' mean surface energies within 21% of measurement; compounds' are untested."}, "notes": ["The surface stress is rough: in our test on one face of a metal, it went from 0.8 to 1.9 N/m with the mesh and the thickness.", "The cut breaks 9.4 Sn–Sn (3.02 Å) bonds per nm², for the two new faces together.", "The slab is bare and stoichiometric. A learned potential (PET-OMat) chose its cut and starting positions, from which r²SCAN relaxed it. A reconstruction may have been missed, and no other thickness was tried.", "The values leave out spin–orbit coupling.", "The remaining notes are on the crystal's structure and ground state.", "r²SCAN puts grey tin, the reference for Sn, about 0.1 eV per atom too far below white tin, the metal (against the real difference in Mehl et al., arXiv:2010.07168). So a metal's formation energy can be about 0.1 eV too high for each Sn atom, as our fit to measured intermetallics also finds, with a wide scatter. That changes its energy above the hull only where elemental Sn is a competing phase."], "caution": "Some of these results are doubtful; see the notes after them.", "structure": {"cell": {"a": 17.357, "b": 6.486, "c": 6.527}, "sites": [["Pd", "8d", 0.0854, 0, 0], ["Sn", "8f", 0, 0.161, 0.3385], ["Sn", "16g", 0.1681, 0.1694, 0.6719]], "relaxed_in": "r²SCAN", "starting_structure": "a measured one from the Crystallography Open Database", "slab": {"atoms": 32, "thickness_A": 17.4, "surface_cell": {"a": 6.49, "b": 6.53, "gamma": 90.0}}}, "values": {"surface_energy_J_per_m2": 0.39, "work_function_eV": 4.49, "tensile_surface_stress_averaged_over_directions_N_per_m": 1.9, "outer_atoms_move_out_from_slab_middle_A": {"Sn": 0.21}}, "ground_state": {"method": "r²SCAN", "program": "dft", "energy_above_hull_meV_per_atom": 50, "magnetic_order": "none"}, "notes_on_the_results": {"notes": ["The atoms of so soft a crystal can stay where the learned potential left them, with forces under the limit, so the outer atoms' moves are unsure."]}, "run_times": {"this_property": ["The learned potential PET-OMat, first guess at the structure, which DFT may not use (16 atoms): 9 s on 4 vCPUs (Intel Xeon).", "The learned potential PET-OMat, screening and relaxations of candidate slabs, 3 runs (at most 112 atoms): from 81 s (1 face) to 4.9 min (14 faces) on 16 vCPUs (AMD EPYC), summing to 7.7 min.", "r²SCAN relaxation in a fixed cell, 6 runs (cell with vacuum): from 58 s (32 atoms, 36 k-points, 5 steps) to 2.4 min (64 atoms, 12 k-points, 7 steps) on 16 vCPUs (AMD EPYC), summing to 8.7 min.", "r²SCAN single point, 10 runs: from 26 s (16 atoms, 810 k-points) to 3.1 min (64 atoms, 30 k-points, cell with vacuum) on 16 vCPUs (AMD EPYC), summing to 12 min.", "Together these used 7.5 vCPU-hours.", "These runs were for 6 cuts of its faces together."]}}